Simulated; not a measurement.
{"formula": "Ag2GaAl", "space_group": "Pmm2", "property": "orbital make-up of the electronic states", "method": {"name": "r²SCAN, with Löwdin's projections of the states", "program": "our DFT code", "known_error": "In our tests on 61 crystals, our DFT code and VASP agreed within 0.05 eV on a centre and 1 point on a share nine times in ten, but another choice of orbitals often changes a share by 10 to 60% of itself, and typically moves a centre by 0.1 eV, or by 0.3 for an early metal's d and 0.7 for a metal's p."}, "notes": ["Our DFT code projects the states on free atoms' orbitals, made orthogonal by Löwdin's method, and our own script averages over energy, so counts and shares are approximate.", "A shell's centre is the mean energy of the middle 80% of its filled states, over all its element's atoms, and its marks are the means around their 10% and 90% points. Its count includes its share of the bonds, so a formally empty shell has one too.", "Energies are from the Fermi level, and states are counted down to −12 eV, or −17 for Ga 4s, Ga 4p and Al 3p. A shell may have gaps between its marks, so its centre is a mean and needn't be a level. Weight in a distant band can pull a mark far out, and the centre too.", "Densities of states are of both spins, and are converged to about 5%, except beside narrow peaks and in dips. Those at the Fermi level are averaged over about 0.1 eV, so beside a steep edge they take in its tail.", "The rest of the states lies in shells that aren't named, such as most elements' outer s, or in no orbital, as between the atoms. Most metals' empty p shells aren't projected on, so their neighbours' counts and shares take in part of that weight."], "values": {"filled_shells": {"Ag 4d": {"electrons_per_atom": 9.8, "centre_eV": -5.61, "lower_mark_eV": -6.8, "upper_mark_eV": -4.2}, "Ga 4s": {"electrons_per_atom": 1.3, "centre_eV": -6.2, "lower_mark_eV": -10.0, "upper_mark_eV": -1.1}, "Ga 4p": {"electrons_per_atom": 2.3, "centre_eV": -4.11, "lower_mark_eV": -8.2, "upper_mark_eV": -0.8}, "Al 3p": {"electrons_per_atom": 2.3, "centre_eV": -4.2, "lower_mark_eV": -8.5, "upper_mark_eV": -0.8}}, "states_at_the_fermi_level_per_eV_per_atom": 0.25, "mean_states_per_eV_per_atom_in_ranges_from_the_fermi_level": {"−1.5 to 0 eV": 0.28, "−0.3 to 0 eV": 0.25, "0 to 0.3 eV": 0.23, "0 to 1.5 eV": 0.27}, "shares_at_the_fermi_level_percent": {"Ga 4p": 29, "Al 3p": 25, "Ga 4s": 11, "Ag 4d": 10, "the rest": 25}, "states_at_the_fermi_level_per_eV_per_atom_of_its_element": {"Ag 4d": 0.05, "Ga 4s": 0.11, "Ga 4p": 0.29, "Al 3p": 0.25}}, "structure": {"cell": {"a": 2.912, "b": 4.768, "c": 4.779}, "sites": [["Ag", "1a", 0, 0, 0], ["Ag", "1d", 0.5, 0.5, 0.2003], ["Ga", "1b", 0, 0.5, 0.6923], ["Al", "1c", 0.5, 0, 0.5049]], "relaxed_in": "r²SCAN", "starting_structure": "a calculated one from the Alexandria database"}, "ground_state": {"method": "r²SCAN", "program": "our DFT code", "energy_above_hull_meV_per_atom": 37, "magnetic_order": "none"}, "notes_on_the_results": {"notes": ["Within 1.5 eV of the Fermi level the density of states, per eV and atom and averaged over about 0.1 eV, is highest (0.34) at the lower end of that range. Within 1.5 eV of the Fermi level it is lowest (0.20) at +0.35 eV."]}, "run_times": {"this_property": ["Our DFT code, r²SCAN single point with density of states (4 atoms, 768 k-points, 4,312-point k-mesh for the density of states): 57 s on 4 vCPUs (AMD EPYC)."]}}